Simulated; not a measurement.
{"formula": "Ra3SrSe4", "space_group": "Cmmm", "property": "refractive index and optical absorption", "method": {"name": "r²SCAN+rVV10 by independent particles, moved to HSE06's gap, without excitons, local fields, phonons or spin–orbit coupling", "program": "dft", "known_error": "In our tests on 54 crystals with direct gaps over 1.2 eV, it missed the refractive index measured below the gap by 3% on average, while Abbe numbers were about a quarter too high, and absorption near the edge was often only half the measured."}, "notes": ["The onsets share the error of HSE06's gap. In our tests on 150 semiconductors to which it gave 1 to 4 eV, HSE06 missed the measured gap by 0.3 eV on average, and was up to about 1 eV too narrow in ionic ones.", "Coordinates of k are in the reciprocal axes of the conventional cell.", "The remaining notes are on the crystal's structure and ground state.", "Nearly all the compounds of Ra from which the hull is built are copies of like elements' compounds, so a missing competing phase is likelier than usual.", "The gap in r²SCAN+rVV10 is typically 20 to 30% too narrow, by our tests.", "With spin–orbit coupling a gap in r²SCAN+rVV10 is usually too narrow, so it needn't be nearer the real one than the gap without."], "caution": "Some of these results are doubtful; see the notes after them.", "structure": {"cell": {"a": 9.447, "b": 13.344, "c": 4.716}, "sites": [["Ra", "2a", 0, 0, 0], ["Ra", "4f", 0.25, 0.25, 0.5], ["Sr", "2b", 0.5, 0, 0], ["Se", "4h", 0.2634, 0, 0.5], ["Se", "4i", 0, 0.2574, 0]], "relaxed_in": "r²SCAN+rVV10", "starting_structure": "a guess, made by putting other elements into another crystal's structure, with its cell estimated from like compounds, by learned potentials and a fit to DFT's volumes"}, "values": {"refractive_index_at_long_wavelengths": 2.17, "electronic_permittivity": 4.72, "refractive_index_at_589_nm": 2.29, "birefringence_at_long_wavelengths": 0.003, "birefringence_at_589_nm": 0.005, "abbe_number": 12, "onset_of_direct_absorption_at_1_per_μm_eV": 3.05, "onset_above_band_gap_eV": 0.09, "onset_of_direct_absorption_at_10_per_μm_eV": 3.54, "direct_absorption_at_589_nm_per_μm": 0, "efficiency_of_an_ideal_solar_cell_0.5_μm_thick_by_direct_absorption_percent": 4.0}, "ground_state": {"method": "r²SCAN+rVV10", "program": "dft", "energy_above_hull_meV_per_atom": 28, "magnetic_order": "none"}, "notes_on_the_results": {"notes": ["Every transition is moved up by 0.50 eV, which makes the least direct gap 2.98 eV, as in HSE06. The band gap in HSE06 is 2.96 eV, and without phonons nothing is absorbed between the two.", "The transition across r²SCAN+rVV10's least direct gap, at the zone-boundary point k = (0, 1, 0.5), is weak: its Kane energy 2|p|²/m is 0.51 eV, as a mean over polarisations (1.5 along a, 0.00 along b and 0.00 along c). The first transition at that point whose mean Kane energy is 1 eV or more lies 0.07 eV higher.", "The polarisations' onsets lie close together: their spread, from where one reaches 1 per μm to where all do, is 0.02 eV.", "Up to 10 eV, the mean ε₂, smoothed by 0.1 eV, has peaks of 6.9 at 6.5 eV and 7.0 at 7.6 eV.", "Sunlight (AM1.5G) offers 2.1 mA/cm² above the band gap of 2.96 eV, of which a film 500 nm thick on a mirror, with no reflection at its front, absorbs 1.6. With only the radiative loss of a perfect absorber with that gap, a film's efficiency would be 4.0%.", "Spin–orbit coupling, which is left out, narrows the least direct gap by 0.25 eV, and may move the onsets by as much. The Abbe number would be lower, with the edge so near to blue light."]}, "run_times": {"this_property": ["HSE06 single point with band energies (8 atoms, 45 k-points, bands at 5 k-points): 19 s on 32 vCPUs (AMD EPYC).", "r²SCAN+rVV10 single point with independent-particle optics, 2 runs (8 atoms, 54 k-points): 32 s (1 k-point for the optics, 38 empty bands) and 6.0 min (71 empty bands, k·p interpolation between the k-points) on 4 vCPUs (Intel Xeon).", "Together these used 36 vCPU-minutes."]}}